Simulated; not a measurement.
{"material": "amorphous Ga₂₉Se₇₁", "family": "infrared chalcogenide glasses", "design": {"base": "Se", "second": "Ga", "second_percent": 29, "third": null, "third_percent": 0, "fourth": null, "fourth_percent": 0}, "nominal_atomic_percent": {"Ga": 29.0, "Se": 71.0}, "method": "One cell of this glass. A learned potential (a NEP) made a melt of about 100 atoms at 1400 K. The DFT code then cooled it on r²SCAN+rVV10's own forces, from 1200 to 300 K at 14 K/ps under 0.3 GPa, at Γ, with large-core PAW datasets, a cutoff of 300 eV, a smearing of 0.15 eV, steps of 10 fs and a loose convergence of the electrons. It then relaxed the atoms and the volume at 0 K, with its usual datasets. One cell's values scatter about the glass's. The load was chosen to bring six trial glasses near their measured densities when a learned potential cooled them. So fast a quench leaves more disorder than a real glass has, and the composition may really crystallise or unmix. The DFT code calculated the cells in r²SCAN+rVV10 at Γ, without spin. A cell counts as relaxed if no force is over 0.15 eV/Å. A learned potential proposes how the ions follow a strain or a field, and directions in which it slides are pinned. That can leave one cell's modulus a fifth too high. The moduli are Voigt's averages, an upper bound. Neighbours are counted within 0.4 Å of the sum of their covalent radii but not across four-membered rings, and their means are over the atoms. The mean bond length averages each kind of bond's median. The formation energy is from the elements' crystals, in the same build and at the same cutoff but on their own k-meshes, with no correction. The electrons' responses are plain r²SCAN's. ε∞ and the Born charges are by perturbation theory, on a shifted 2×2×2 mesh. The spectrum is the DFT code's, of independent electrons on a 2×2×2 mesh, with the empty bands raised by HSE06's shift. Tauc's line is fitted where α is 100,000 to 400,000 per cm. The index is at 1550 nm, from that spectrum alone. The index leaves out the defects' absorption, below the Tauc gap or under 0.25 eV in r²SCAN. From that cut up to the foot of the range of Tauc's fit, or to 0.2 eV above the cut if that is higher, ε₂ is capped by a curve of Tauc's form, (1 − cut/E)², which is scaled to meet the spectrum there, so that ε₂ falls to zero with no step. That shape is a choice. The cut, and the share of ε₂ that the cap keeps, are the whole glass's. A nearly gapless cell's index can be a fifth from the others'. In plain r²SCAN this cell's gap is 0.94 eV at Γ, but 0.88 eV on the spectrum's mesh, so a gap at Γ overstates its band gap.", "check_against_measurements": "None of these values has been checked against measurements.", "atoms_in_the_cell": {"Ga": 28, "Se": 69}, "density_g_per_cm3": 4.494, "youngs_modulus_gpa": null, "mean_coordination": 2.887, "mean_bond_length_angstrom": 2.416, "formation_energy_ev_per_atom": -0.396, "static_dielectric_constant": 11.451, "refractive_index": 2.583, "tauc_gap_ev": 1.554, "bulk_modulus_gpa": null, "shear_modulus_gpa": null, "electronic_dielectric_constant": 6.938, "hse06_gap_between_levels_at_gamma_ev": 1.532, "failures": [], "structure_relaxed_by_dft": {"cubic_cell_side_angstrom": 13.984, "positions_angstrom": {"Ga": [[4.598, 8.96, 1.383], [3.206, 1.322, 1.17], [1.209, 10.364, 9.677], [13.345, 11.046, 0.579], [1.004, 4.188, 1.016], [8.335, 0.833, 5.782], [7.562, 10.315, 13.148], [6.958, 3.657, 5.558], [8.934, 7.037, 8.74], [1.637, 8.562, 12.993], [0.936, 8.215, 2.431], [6.732, 9.564, 7.755], [10.039, 4.295, 6.096], [5.901, 12.333, 5.317], [9.381, 7.637, 13.206], [7.064, 9.483, 3.969], [3.835, 3.693, 13.081], [5.263, 6.871, 12.002], [0.365, 13.531, 8.435], [10.955, 4.064, 0.459], [10.409, 5.091, 11.108], [12.335, 2.74, 3.238], [8.424, 3.318, 2.775], [5.875, 12.627, 1.564], [3.113, 1.487, 7.751], [10.454, 11.507, 13.513], [13.243, 12.143, 11.431], [11.817, 1.001, 6.439]], "Se": [[10.903, 6.216, 7.339], [11.912, 4.585, 8.932], [3.888, 9.661, 10.253], [5.399, 10.009, 5.743], [4.333, 3.401, 1.593], [12.975, 9.764, 2.624], [0.789, 1.646, 0.961], [0.828, 8.322, 10.775], [6.946, 1.807, 3.918], [6.761, 0.65, 0.619], [7.374, 8.186, 11.95], [13.746, 5.187, 10.183], [5.865, 10.815, 9.614], [6.33, 7.827, 2.476], [1.726, 12.037, 11.619], [6.875, 13.476, 7.094], [1.805, 7.601, 7.412], [8.474, 2.844, 7.293], [4.332, 7.389, 9.874], [11.911, 12.966, 0.816], [7.082, 7.292, 7.321], [13.058, 11.584, 9.127], [0.047, 7.455, 0.377], [0.698, 6.475, 4.095], [3.681, 7.394, 13.758], [3.597, 13.271, 4.792], [10.047, 9.05, 9.496], [4.929, 2.151, 9.139], [1.642, 9.998, 7.078], [1.221, 3.017, 7.562], [2.709, 13.252, 8.612], [1.6, 4.359, 12.729], [12.824, 4.764, 1.934], [9.847, 10.761, 5.831], [1.818, 4.795, 8.983], [13.459, 11.536, 4.312], [7.501, 4.49, 0.897], [13.187, 1.305, 9.871], [3.978, 1.668, 5.447], [9.28, 8.851, 4.655], [12.307, 10.223, 12.515], [4.738, 4.279, 6.104], [7.312, 11.949, 3.352], [0.181, 1.185, 3.22], [5.33, 10.903, 13.952], [9.4, 5.906, 1.046], [2.596, 4.765, 2.705], [13.365, 10.178, 6.162], [11.094, 1.083, 8.737], [2.632, 6.923, 5.387], [2.709, 9.789, 2.611], [3.516, 13.157, 2.373], [8.554, 5.171, 4.406], [12.176, 3.337, 5.562], [12.579, 0.313, 12.023], [10.334, 13.954, 4.928], [5.662, 4.53, 11.894], [9.337, 9.612, 0.743], [10.9, 3.158, 12.323], [10.359, 2.154, 1.93], [8.974, 10.668, 8.107], [8.655, 12.148, 12.108], [4.999, 4.386, 8.488], [1.806, 10.957, 13.848], [11.263, 7.178, 11.843], [3.635, 1.181, 12.704], [5.887, 0.341, 12.474], [8.336, 5.214, 10.099], [13.981, 0.092, 6.166]]}}, "notes_on_the_results": {"why_null": "Values of youngs_modulus_gpa, bulk_modulus_gpa and shear_modulus_gpa that aren't known to be sound are left out."}, "run_times": ["melt and quench on a learned NEP in LAMMPS, and an anneal on PET-MAD-S 1.6, of which only 4 hot melts are used here, 6 runs (97 to 103 atoms): 1,382 to 1,826 s each on 4 vCPUs (AMD EPYC).", "r²SCAN+rVV10 dynamics in the DFT code, for one of a quench's four stages, 16 runs (97 to 103 atoms): 178 to 384 s each on one H100.", "r²SCAN+rVV10 relaxation, 4 runs (97 to 103 atoms): 89 to 126 s each on 8 vCPUs (AMD EPYC).", "r²SCAN optical spectrum and HSE06 levels in the DFT code, 4 runs (97 to 103 atoms): 108 to 273 s each on 16 vCPUs (AMD EPYC, Intel Xeon).", "r²SCAN+rVV10 elastic constants in the DFT code, with the ions' moves proposed by the learned potential PET-MAD-S 1.6, 4 runs (97 to 103 atoms): 183 to 590 s each on 16 vCPUs (AMD EPYC, Intel Xeon).", "r²SCAN response to a field in the DFT code, 4 runs (97 to 103 atoms): 21 to 29 s each on one H100.", "r²SCAN+rVV10 force constants in the DFT code, along moves proposed by the learned potential PET-MAD-S 1.6, 4 runs (97 to 103 atoms): 173 to 212 s each on 16 vCPUs (Intel Xeon)."]}